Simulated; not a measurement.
{"formula": "C8H20Cl4MoO2", "space_group": "P2_1/c", "property": "magnetic ground state among collinear orders", "method": {"name": "r²SCAN+rVV10", "program": "dft", "known_error": "On insulators without a U in our tests, it told rightly whether a magnet has a net moment or is an antiferromagnet in 124 of 135, missed measured ordered moments by 0.4 μB on average, and gave an order to 9 of 22 that really have none. Its competing phases and elements may have used any of our builds. Put on one zero, their energies agreed within 0.13 meV per atom in nine of ten, but about one magnetic run in fifty ended in another state."}, "notes": ["The moments are spins alone, and a site's is that within a sphere whose radius is about 0.4 of its atom's shortest bond.", "A label such as Cl1 counts that element's sites, in the structure's order.", "Without a U, the gap in r²SCAN+rVV10 of a compound with moments on an open d shell can be several times too narrow."], "caution": "Some of these results are doubtful; see the notes after them.", "values": {"magnetic_order": "ferromagnetic", "kind_of_order_is_decided_in_this_method": false, "net_moment_μB_per_formula_unit": 2.0, "magnetisation_T": 0.066, "site_moments_μB": {"Mo": 1.11, "Cl1": 0.04, "Cl2": 0.04}, "list_of_orders": [{"order": "parallel spins", "energy_meV_per_magnetic_atom": 0}, {"order": "spins opposed in none of the Mo–Mo pairs at 7.37 Å and all at 7.53 Å", "energy_meV_per_magnetic_atom": 0.3}, {"order": "spins opposed in half of the Mo–Mo pairs at 7.37 Å and all at 7.53 Å", "energy_meV_per_magnetic_atom": 0.3}, {"order": "spins opposed in half of the Mo–Mo pairs at 7.37 Å and none at 7.53 Å", "energy_meV_per_magnetic_atom": 0.3}, {"order": "spins opposed in all of the Mo–Mo pairs at 7.37 Å and all at 7.53 Å", "energy_meV_per_magnetic_atom": 0.4}]}, "structure": {"cell": {"a": 7.528, "b": 11.042, "c": 9.773, "beta": 120.13}, "sites": [["Mo", "2a", 0, 0, 0], ["H", "4e", 0.038, 0.2497, 0.9117], ["H", "4e", 0.1206, 0.6559, 0.9415], ["H", "4e", 0.1258, 0.5574, 0.0867], ["H", "4e", 0.191, 0.7269, 0.2695], ["H", "4e", 0.3533, 0.6308, 0.1247], ["H", "4e", 0.3127, 0.1199, 0.5737], ["H", "4e", 0.445, 0.535, 0.6708], ["H", "4e", 0.4579, 0.59, 0.9276], ["H", "4e", 0.4743, 0.6896, 0.6407], ["H", "4e", 0.4738, 0.2412, 0.5927], ["C", "4e", 0.1272, 0.7408, 0.1429], ["C", "4e", 0.1871, 0.6416, 0.0684], ["C", "4e", 0.4228, 0.6266, 0.6995], ["C", "4e", 0.4732, 0.1467, 0.6248], ["O", "4e", 0.1981, 0.6396, 0.6233], ["Cl", "4e", 0.1964, 0.0441, 0.8772], ["Cl", "4e", 0.2012, 0.1343, 0.2119]], "relaxed_in": "r²SCAN+rVV10", "starting_structure": "a measured one from the Crystallography Open Database"}, "ground_state": {"method": "r²SCAN+rVV10", "program": "dft", "energy_above_hull_meV_per_atom": 88}, "notes_on_the_results": {"notes": ["By their coarse meshes of k-points, the list's energies can be several meV off.", "Its volume ends 7% smaller than in the measured structure from which it began. The calculation leaves out thermal and zero-point expansion.", "The magnetic order is undecided, since the lowest states are too close to rank with confidence. One of them has opposed spins and no net moment, and the values are for another. The spins lie 7.4 Å or more apart and hardly couple, so they would be paramagnetic at all but the lowest temperatures.", "This is the lowest state found from seven collinear starts. The list's distances and energies, per Mo, are from rougher runs with fewer k-points, on the structure relaxed from parallel spins. With the full k-points, and relaxed only where that promised a gain, the best other state lies 0.3 meV per Mo higher. In the rougher runs, an opposed order at +0.4 meV per Mo has a gap in r²SCAN+rVV10 that is 0.06 eV wider than parallel spins'. The list leaves out further states, from +0.6 up."]}}